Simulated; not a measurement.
{"formula": "Cs2CuMnSe4", "space_group": "Fddd", "property": "plasma frequency and Fermi velocity", "method": {"name": "r²SCAN+rVV10", "program": "The DFT code and BoltzTraP2 26.3.1", "known_error": "In our tests on 28 metals, its plasma frequencies missed the measured ones by 13% in the median and were mostly too high, most of all in the magnets Fe and FeSn, at 1.7 and 2.6 times the measured."}, "notes": ["BoltzTraP2 interpolated the bands from 597 irreducible k-points. The sums over the Fermi surface are at 300 K, without spin–orbit coupling. The plasma frequency is Drude's, unscreened. All electrons are taken to have one mean free path λ, which isn't calculated. Correlations that make electrons heavier are left out.", "These are the figures of the magnetic order that is given, and can change much with that order.", "The remaining notes are on the crystal's structure and ground state.", "r²SCAN+rVV10 can give a metal moments that are too large, or that the real one lacks, and can choose the wrong order."], "caution": "Some of these results are doubtful; see the notes after them.", "structure": {"origin_choice": 2, "cell": {"a": 5.801, "b": 13.877, "c": 24.576}, "sites": [["Cs", "16g", 0.125, 0.125, 0.3036], ["Cu", "8a", 0.125, 0.125, 0.125], ["Mn", "8b", 0.125, 0.125, 0.625], ["Se", "32h", 0.1102, 0.2826, 0.8218]], "relaxed_in": "r²SCAN+rVV10", "starting_structure": "a calculated one from the Alexandria database"}, "values": {"plasma_frequency_eV": 0.31, "rms_fermi_velocity_1e5_m_per_s": 1.48, "resistivity_times_mean_free_path_1e-16_ohm_m2": 843, "lowest_plasma_frequency_eV": 0.21, "highest_plasma_frequency_eV": 0.39, "resistivity_times_mean_free_path_along_best_axis_1e-16_ohm_m2": 616, "resistivity_times_mean_free_path_along_worst_axis_1e-16_ohm_m2": null, "spin_polarisation_of_current_percent": 100}, "ground_state": {"method": "r²SCAN+rVV10", "program": "dft", "energy_above_hull_meV_per_atom": 65, "magnetic_order": "ferromagnetic", "kind_of_order_is_decided_in_this_method": false}, "notes_on_the_results": {"notes": ["The plasma frequency is 0.39 eV along a, 0.30 along c and 0.21 along b, with a root mean square of 0.31.", "The resistivity times λ is 616 × 10⁻¹⁶ Ω m² along a, 780 along c and 1500 along b, with a harmonic mean of 843. A product of over 999 isn't given as a value, since it is only rough, and the k-mesh's noise can make it far too low.", "The mean plasma frequency is 0.31 eV for the majority spin and 0.00 eV for the minority spin, which add in squares. In these sums the two spins have 0.05 and 0.00 states per eV and atom. With one relaxation time, the current's spin polarisation is 100%, in favour of the majority spin.", "In this method it has few carriers, whose number rests on a slight overlap of the bands, so these figures are only rough.", "The remaining notes are on the crystal's structure and ground state.", "The magnetic order is undecided, since the lowest states are too close to rank with confidence.", "The gap depends on the order: in r²SCAN+rVV10 and on the same k-points, another state, with opposed spins and no net moment, has a gap of 0.25 eV.", "The ground state's bands, in r²SCAN+rVV10, touch or overlap only slightly, and that functional can close a real gap."]}, "run_times": {"this_property": ["r²SCAN+rVV10 single point with band energies, 8 runs (16 atoms, 240 k-points, spin-polarised): from 55 s (bands at 42 k-points) to 3.9 min (bands at 320 k-points) on 16 vCPUs, summing to 18 min.", "BoltzTraP2, band interpolation and Boltzmann transport, 4 runs (16 atoms, 15 bands): from 2 s (42 irreducible k-points) to 4 s (597 irreducible k-points) on 4 vCPUs (AMD EPYC), summing to 12 s.", "Together these used 4.8 vCPU-hours."]}}